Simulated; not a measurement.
{"formula": "MoO3", "space_group": "Pnma", "property": "relaxed structure and ground state", "method": {"name": "r²SCAN", "program": "dft", "in_general": "The crystal is relaxed with density functional theory in a plane-wave PAW code, using r²SCAN, a meta-GGA functional, with spin. DFT starts from a learned potential's guess (PET-MAD or PET-OMat) where that lies near the starting structure, and from the starting structure too where the guess goes far. A few collinear magnetic orders are tried wherever a moment survives, and the relaxation keeps the starting symmetry unless such an order lowers it. All this is at 0 K, for perfectly ordered crystals, without zero-point energy, spin–orbit coupling, a Hubbard U or long-range dispersion forces."}, "values": {"volume_Å3_per_atom": 13.0, "density_g_per_cm3": 4.6, "formation_energy_eV_per_atom": -2.041, "cohesive_energy_eV_per_atom": 5.58, "band_gap_eV": 2.36, "least_direct_gap_eV": 3.25, "magnetic_order": "none"}, "structure": {"cell": {"a": 14.433, "b": 3.674, "c": 3.922}, "sites": [["Mo", "4c", 0.1012, 0.25, 0.0775], ["O", "4c", 0.0864, 0.25, 0.5186], ["O", "4c", 0.2161, 0.25, 0.0335], ["O", "4c", 0.4363, 0.25, 0.4997]], "relaxed_in": "r²SCAN", "starting_structure": "a measured one from the Crystallography Open Database", "before_relaxation": {"space_group": "Pnma", "cell": {"a": 13.86, "b": 3.697, "c": 3.962}, "sites": [["Mo", "4c", 0.1013, 0.25, 0.085], ["O", "4c", 0.0881, 0.25, 0.5211], ["O", "4c", 0.2212, 0.25, 0.0348], ["O", "4c", 0.4361, 0.25, 0.5019]]}}, "measured": ["Measured at an unlisted temperature: a = 13.860 Å, b = 3.697 Å and c = 3.962 Å (Sitepu, Powder Diffraction, 2009; COD 9014987). The relaxed volume is 2.4% larger. In the measured cell, the relaxed fractional coordinates put every atom within 0.08 Å of its measured place."], "notes_on_the_results": {"notes": ["Relaxed MoO₃: space group Pnma, 16 atoms in the primitive cell, 13.00 Å³ per atom, 4.60 g/cm³", "Neighbours: Mo has 6 O (4 at 1.67 to 1.94 and 2 at 2.20 to 2.40 Å) [MoO₆ octahedron, uneven bonds, angles 73 to 105°]. O1 has 2 Mo at 1.74 and 2.20 Å (167° apart). O2 has 1 Mo at 1.67 Å. O3 has 3 Mo (2 at 1.94 and 1 at 2.40 Å, the nearest two 143° apart). The shortest Mo–Mo distance is 3.50 Å.", "The strongest bonds, judged by their lengths, form layers, and the shortest contact between those is O–O at 2.86 Å.", "Formation energy: −2.041 eV per atom, from bcc Mo (space group Im-3m) and O₂ molecules.", "Magnetism: no moments survive from a start with parallel spins.", "Band gap (r²SCAN): 2.36 eV, indirect, from the zone-boundary point k = (0, 0.5, 0.5) to Γ. The least direct gap is 3.25 eV, at Γ. Here k is in the reciprocal axes of the conventional cell."]}, "run_times": {"this_calculation": ["r²SCAN single point (16 atoms, 50 k-points, spin-polarised): 19 s on 4 vCPUs (AMD EPYC).", "r²SCAN relaxation (16 atoms, 50 k-points, 12 steps): 46 s on 4 vCPUs (AMD EPYC).", "r²SCAN relaxation (16 atoms, 196 k-points, 2 steps): 7 s on 16 vCPUs (AMD EPYC).", "r²SCAN single point with band energies (16 atoms, 50 k-points, bands at 67 k-points): 4 s on 16 vCPUs (AMD EPYC).", "r²SCAN single point with band energies (16 atoms, 50 k-points, bands at 8 k-points): 9 s on 4 vCPUs (AMD EPYC).", "Together these used 7.9 vCPU-minutes."]}}